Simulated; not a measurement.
{"formula": "CsMgScTe3", "space_group": "Cmcm", "property": "orbital make-up of the electronic states", "method": {"name": "r²SCAN+rVV10, with Löwdin's projections of the states", "program": "our DFT code", "known_error": "In our tests on 61 crystals, our DFT code and VASP agreed within 0.05 eV on a centre and 1 point on a share nine times in ten, but another choice of orbitals often changes a share by 10 to 60% of itself, and typically moves a centre by 0.1 eV, or by 0.3 for an early metal's d and 0.7 for a metal's p."}, "notes": ["Our DFT code projects the states on free atoms' orbitals, made orthogonal by Löwdin's method, and our own script averages over energy, so counts and shares are approximate.", "A shell's centre is the mean energy of the middle 80% of its filled states, over all its element's atoms, and its marks are the means around their 10% and 90% points. Its count includes its share of the bonds, so a formally empty shell has one too.", "Energies are from the valence-band top, and states are counted down to −17 eV. A shell may have gaps between its marks, so its centre is a mean and needn't be a level. Weight in a distant band can pull a mark far out, and the centre too.", "The shares of the highest filled and the lowest empty state are means over any states that are degenerate with them. Those within 0.3 eV can differ, since a flatter band nearby can outweigh that state.", "The rest of the states lies in shells that aren't named, such as most elements' outer s, or in no orbital, as between the atoms. Most metals' empty p shells aren't projected on, so their neighbours' counts and shares take in part of that weight.", "The empty d shell of Cs isn't projected on, so the other atoms' shares take in part of that weight.", "The d shell of Sc is wide enough to take in part of the neighbours' states, so its weight in the filled states can be too high.", "These states are calculated without spin–orbit coupling, which would split Cs 5p and Te 5p.", "The remaining notes are on the crystal's structure and ground state.", "The gap in r²SCAN+rVV10 is typically 20 to 30% too narrow, by our tests.", "With spin–orbit coupling a gap in r²SCAN+rVV10 is usually too narrow, so it needn't be nearer the real one than the gap without."], "values": {"filled_shells": {"Cs 5p": {"electrons_per_atom": 6.0, "centre_eV": -8.51, "lower_mark_eV": -8.7, "upper_mark_eV": -8.4}, "Sc 3d": {"electrons_per_atom": 1.6, "centre_eV": -1.91, "lower_mark_eV": null, "upper_mark_eV": -1.0}, "Te 5s": {"electrons_per_atom": 1.8, "centre_eV": -10.38, "lower_mark_eV": -11.0, "upper_mark_eV": -8.8}, "Te 5p": {"electrons_per_atom": 5.0, "centre_eV": -1.85, "lower_mark_eV": -3.4, "upper_mark_eV": -0.7}}, "shares_within_0.3_eV_of_the_valence_band_top_percent": {"Te 5p": 94, "Sc 3d": 3, "the rest": 3}, "shares_within_0.3_eV_of_the_conduction_band_bottom_percent": {"Sc 3d": 87, "Te 5p": 5, "the rest": 8}, "shares_of_the_highest_filled_state_percent": {"Te 5p": 97, "the rest": 2}, "shares_of_the_lowest_empty_state_percent": {"Sc 3d": 92, "the rest": 7}}, "structure": {"cell": {"a": 4.368, "b": 16.784, "c": 11.438}, "sites": [["Cs", "4c", 0, 0.2528, 0.25], ["Mg", "4c", 0, 0.5378, 0.25], ["Sc", "4a", 0, 0, 0], ["Te", "4c", 0, 0.9384, 0.25], ["Te", "8f", 0, 0.3821, 0.5425]], "relaxed_in": "r²SCAN+rVV10", "starting_structure": "a calculated one from the Alexandria database"}, "ground_state": {"method": "r²SCAN+rVV10", "program": "our DFT code", "energy_above_hull_meV_per_atom": 18, "magnetic_order": "none"}, "notes_on_the_results": {"notes": ["Part of Sc 3d lies far down, among the s bands, which pull its lower mark down to −6.2 eV, so that isn't given as a value.", "The highest energy at which Cs 5p holds most of the states is −8.30 eV, and the next band begins 4.10 eV above that."]}, "run_times": {"this_property": ["Our DFT code, r²SCAN+rVV10 single point with density of states (12 atoms, 108 k-points, 845-point k-mesh for the density of states): 27 s on 16 vCPUs (AMD EPYC)."]}}